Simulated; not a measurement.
{"formula": "BaNiO2", "space_group": "Cmcm", "property": "point defect", "of": {"defect": "interstitial Ni"}, "method": {"name": "HSE06 supercell at one k-point, with the atoms held where r²SCAN left them after a search in PBEsol, and corrected for its size", "program": "VASP 6.6.1, with our DFT code for the band gap and the permittivities, and pydefect 0.10.1 for the correction", "known_error": "This sort of defect wasn't checked systematically, but donors' levels deeper than 0.1 eV were 0.3 eV from measured ones on average, and anion vacancies' 0.5 eV."}, "notes": ["Charges from +4 to −4 were calculated, in a supercell of 48 atoms whose images lie 9.5 Å apart. There, at one mean-value k-point, away from Γ, VASP relaxed 37 defect structures with PBEsol, and then, with r²SCAN, the best at each charge that the defect held. A relaxation stops, often at its first step in the second functional, once it is predicted to gain under 4 meV more in the first or 8 meV in the second, and that gain is counted. One that runs out of steps may have up to 50 meV left. The size correction (after Kumagai and Oba) uses a static permittivity of 11 to 74 by axis.", "Where Ni has a partly filled d or f shell, its levels are less sure, since its structures and spins are r²SCAN's, and a hybrid too can misplace such a shell.", "Only its likeliest places were calculated, so a lower one may have been missed. Only the nearest neighbours are listed, so longer bonds may be left out. The host's Ni may turn high-spin beside a defect, which wasn't sought, so lower states may have been missed.", "In such a compound of Ni, HSE06's gap may be too wide as well as too narrow, and the levels' depths err with it."], "structure": {"cell": {"a": 5.707, "b": 9.254, "c": 4.75}, "sites": [["Ba", "4c", 0, 0.3449, 0.25], ["Ni", "4a", 0, 0, 0], ["O", "8g", 0.2192, 0.0795, 0.25]], "relaxed_in": "r²SCAN", "starting_structure": "a calculated one from the Materials Project"}, "values": {"host_band_gap_eV": 2.68, "stable_charges": [1, 0, -3], "transition_levels": [{"charges": "+1/0", "above_valence_band_eV": 1.51, "below_conduction_band_eV": 1.17}, {"charges": "0/-3", "above_valence_band_eV": 1.65, "below_conduction_band_eV": 1.03}]}, "ground_state": {"method": "r²SCAN", "program": "our DFT code", "energy_above_hull_meV_per_atom": 0, "magnetic_order": "none"}, "notes_on_the_results": {"notes": ["VASP then ran HSE06 on five of the defect's structures and on the perfect cell, with the atoms held. Those are the states that were stable in r²SCAN or might become so, and the hybrid hasn't tested any other charge. The valence-band top is the perfect cell's highest level, moved by r²SCAN's step from its k-point to the true top, and the gap of 2.7 eV is HSE06's by our DFT code.", "As the Fermi level rises through the gap, the defect's charge goes from +1 to 0, then −3. (+1/0) lies 1.51 eV above the valence-band top and 1.17 eV below the conduction-band bottom. (0/−3) lies 1.65 eV above the valence-band top and 1.03 eV below the conduction-band bottom. It takes more than one electron at once (negative U), and there the charge −1 lies 0.22 eV higher and −2 lies 0.19 eV higher.", "Counting from the valence-band top, the study from r²SCAN's energies, in the same gap, has (+1/0) at 1.51 eV; (0/−3) at 1.74 eV.", "At a charge of +1, with one unpaired electron and 87% of the atoms' spin on one Ni, it has 2 O at 1.77 Å. At a charge of 0, with four unpaired electrons and 86% of the atoms' spin on three Ni, it has 2 O at 1.89 to 1.94 Å. At a charge of −3, with five unpaired electrons and 89% of the atoms' spin on six Ni, it has 2 O at 1.94 Å.", "The remaining notes are on the crystal's structure and ground state.", "At its size, the gap in r²SCAN is typically 20 to 40% too narrow, by our tests, and can be under half the real one."]}, "run_times": {"this_property": ["Our DFT code, r²SCAN single point (8 atoms, 72 k-points): 6 s on 4 vCPUs (AMD EPYC).", "Our DFT code, HSE06 single point with band energies (8 atoms, 126 k-points, bands at 5 k-points): 72 s on 16 vCPUs (AMD EPYC).", "Our DFT code, r²SCAN single point with band energies (8 atoms, 180 k-points, bands at 4 k-points): 7 s on 4 vCPUs (AMD EPYC).", "Our DFT code, r²SCAN DFPT Γ-point phonons, permittivity and Born charges with their ground state (8 atoms, 216 k-points, further k-points of its own for the field's response): 41 s on 16 vCPUs (AMD EPYC).", "Our DFT code, r²SCAN DFPT Γ-point phonons with their ground state (8 atoms, 756 k-points): 35 s on 16 vCPUs (AMD EPYC).", "pydefect, finite-size charge corrections, 44 runs: 2 to 4 s each on 4 vCPUs, summing to 1.9 min.", "Its runs, timed or not, include those on the perfect crystal, and the semilocal search for the defect's structures."]}}